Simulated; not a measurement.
{"formula": "TiWIr6", "space_group": "P4/mmm", "property": "relaxed structure and formation energy", "method": {"name": "r²SCAN", "program": "dft", "known_error": "On alloys and other crystals with few anions or none in our tests, it missed measured formation enthalpies by 0.05 eV per atom and volumes by 1.5% on average. Its competing phases and elements may have used any of our builds. Put on one zero, their energies agreed within 0.13 meV per atom in nine of ten, but about one magnetic run in fifty ended in another state."}, "notes": ["A learned potential took the relaxation's first steps, and DFT finished it. No distortion of lower symmetry was looked for, except any that an order of spins or orbitals brings, so the crystal may be unstable against one.", "The values with spin–orbit coupling rest on a further run, with no atom moved. All the others leave it out.", "The hull is built from a list of measured and predicted phases of these elements, in the same method. Most of those were relaxed by a learned potential and then loosely by DFT, which in a few left the potential's cell as it was.", "In our tests the cohesive energies of 22 transition metals missed by 0.4 eV per atom on average, and a compound carries its elements' errors in proportion.", "The states at the Fermi level are averaged over about 0.1 eV.", "A label such as Ir1 counts that element's sites, in the structure's order.", "The formation energy is relative to ω-Ti (lower in r²SCAN than its usual form), bcc W and fcc Ir."], "values": {"formation_energy_eV_per_atom": -0.605, "energy_above_hull_meV_per_atom": 0, "cohesive_energy_eV_per_atom": 7.53, "band_gap_eV": 0.0, "states_at_fermi_level_per_eV_per_atom": 0.28, "unenhanced_sommerfeld_coefficient_mJ_per_K2_per_mol_of_atoms": 0.66, "density_g_per_cm3": 20.0, "volume_Å3_per_atom": 14.37, "magnetic_order": "none", "formation_energy_with_spin_orbit_eV_per_atom": -0.597, "band_gap_with_spin_orbit_eV": 0.0, "states_at_fermi_level_with_spin_orbit_per_eV_per_atom": 0.3, "dimensions_of_bonding": 3, "is_polar": false, "nearest_neighbours_Å": {"Ir–Ir": 2.71, "W–Ir": 2.72, "Ti–Ir": 2.73}, "neighbours": {"Ti": "12 Ir (4 at 2.73 and 8 at 2.74 Å) [cuboctahedron]", "W": "12 Ir (8 at 2.72 and 4 at 2.73 Å) [cuboctahedron]", "Ir1": "2 Ti at 2.73 Å, 2 W at 2.73 Å and 8 Ir at 2.73 Å [cuboctahedron]", "Ir2": "8 Ir (2 at 2.71, 4 at 2.73 and 2 at 2.75 Å), 2 W at 2.72 Å and 2 Ti at 2.74 Å [cuboctahedron]"}, "shortest_distances_of_other_pairs_Å": {"Ti–W": 3.86, "Ti–Ti": 3.86, "W–W": 3.86}, "lowest_mixture_of_other_formulas": [{"formula": "TiIr3", "space_group": "Pm-3m", "share_of_atoms": 0.5, "formation_energy_eV_per_atom": -0.782, "structure_is_from": "the Materials Project"}, {"formula": "WIr3", "space_group": "P6_3/mmc", "share_of_atoms": 0.5, "formation_energy_eV_per_atom": -0.367, "structure_is_from": "the Materials Project"}], "energy_above_that_mixture_meV_per_atom": -30}, "structure": {"cell": {"a": 5.457, "c": 3.862}, "sites": [["Ti", "1a", 0, 0, 0], ["W", "1c", 0.5, 0.5, 0], ["Ir", "2f", 0, 0.5, 0], ["Ir", "4k", 0.2519, 0.2519, 0.5]], "relaxed_in": "r²SCAN", "before_relaxation": {"source": "a calculated one from the Alexandria database", "space_group": "P4/mmm", "cell": {"a": 5.495, "c": 3.887}, "sites": [["Ti", "1a", 0, 0, 0], ["W", "1c", 0.5, 0.5, 0], ["Ir", "2f", 0, 0.5, 0], ["Ir", "4k", 0.2518, 0.2518, 0.5]]}}, "notes_on_the_results": {"notes": ["Another structure of this formula, one from OQMD in space group P-6m2, lies 5 meV per atom above the crystal, which counts as a tie, and has nearly the same volume.", "No lower state came from starting with parallel spins."]}, "run_times": {"relaxation_and_ground_state": ["The learned potential PET-MAD, first guess at the structure, which DFT may not use (8 atoms): 14 s on 4 vCPUs (Intel Xeon).", "r²SCAN single point, 5 runs (8 atoms): from 8 s (300 k-points, light settings) to 14 s (784 k-points) on 4 vCPUs (AMD EPYC), summing to 54 s.", "r²SCAN relaxation (8 atoms, 320 k-points, 5 steps): 14 s on 4 vCPUs (AMD EPYC).", "r²SCAN single point with band energies (8 atoms, 350 k-points, bands at 194 k-points): 17 s on 4 vCPUs (AMD EPYC).", "r²SCAN single point with density of states (8 atoms, 250 k-points, 2,000-point k-mesh for the density of states): 23 s on 4 vCPUs (AMD EPYC).", "r²SCAN+SOC single point with density of states (8 atoms, 250 k-points, 2,000-point k-mesh for the density of states): 22 s on 16 vCPUs (AMD EPYC).", "Together these used 14 vCPU-minutes."]}}